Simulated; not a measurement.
{"formula": "C8H17Cl4N3O4Sn", "space_group": "Ima2", "property": "electric field gradients and quadrupole couplings", "method": {"name": "r²SCAN+rVV10", "program": "dft", "known_error": "In our tests on 74 crystals, 83 quadrupole couplings of various elements lay typically 10% from the measured ones, and within 25% four times in five, though small ones can be far off."}, "notes": ["The gradients are for atoms at rest. Vzz is the tensor's principal value of largest size. A coupling is the size of eQVzz/h, for the isotope's tabulated quadrupole moment Q (Stone, IAEA, INDC(NDS)-0833, 2021). A site's number counts its element's sites in the structure's order.", "Spin–orbit coupling is left out, which can move the gradients at and beside Sn. In our tests it moved some heavy elements' by next to nothing, and Bi's in Bi₂Se₃ by over half.", "Our tests had no ²H, and no ¹⁴N in a molecule. Where water or a CH₃, NH₃ or NH₄ group turns, a measured coupling is an average, and can be far smaller.", "The remaining notes are on the crystal's structure and ground state.", "In a crystal of molecules, the gap in r²SCAN+rVV10 was typically 35 to 45% narrower than by G₀W₀ in our tests."], "structure": {"cell": {"a": 13.884, "b": 9.837, "c": 11.836}, "sites": [["N", "4b", 0.25, 0.0985, 0], ["N", "8c", 0.0731, 0.6025, 0.0566], ["H", "4b", 0.25, 0.2013, 0.0178], ["H", "8c", 0.0454, 0.1421, 0.4526], ["H", "8c", 0.0456, 0.1424, 0.6605], ["H", "8c", 0.0598, 0.5949, 0.2347], ["H", "8c", 0.0604, 0.5945, 0.8795], ["H", "8c", 0.0948, 0.703, 0.057], ["H", "8c", 0.1051, 0.137, 0.9593], ["H", "8c", 0.1358, 0.5429, 0.0573], ["H", "8c", 0.1713, 0.0628, 0.8486], ["Sn", "4b", 0.25, 0.513, 0.6659], ["C", "8c", 0.016, 0.5734, 0.1604], ["C", "8c", 0.016, 0.5732, 0.953], ["C", "8c", 0.1192, 0.5748, 0.4758], ["C", "8c", 0.1606, 0.0618, 0.94], ["O", "8c", 0.0588, 0.6315, 0.4175], ["O", "8c", 0.1487, 0.6253, 0.5715], ["Cl", "4b", 0.25, 0.0878, 0.5768], ["Cl", "4b", 0.25, 0.6855, 0.8066], ["Cl", "8c", 0.1221, 0.1268, 0.2347]], "relaxed_in": "r²SCAN+rVV10", "starting_structure": "a measured one from the Crystallography Open Database"}, "values": {"sites": {"N1": {"Vzz_1e21_V_per_m2": -5.69, "asymmetry": 0.62, "isotope": "14N", "quadrupole_coupling_size_MHz": 2.81, "highest_NQR_line_MHz": 2.54}, "N2": {"Vzz_1e21_V_per_m2": -2.4, "asymmetry": 0.78, "isotope": "14N", "quadrupole_coupling_size_MHz": 1.19, "highest_NQR_line_MHz": 1.12}, "H1": {"Vzz_1e21_V_per_m2": 2.73, "asymmetry": 0.13, "isotope": "2H", "quadrupole_coupling_size_MHz": 0.189, "highest_NQR_line_MHz": 0.148}, "H2": {"Vzz_1e21_V_per_m2": 2.72, "asymmetry": 0.07, "isotope": "2H", "quadrupole_coupling_size_MHz": 0.188, "highest_NQR_line_MHz": 0.144}, "H3": {"Vzz_1e21_V_per_m2": 2.58, "asymmetry": 0.08, "isotope": "2H", "quadrupole_coupling_size_MHz": 0.179, "highest_NQR_line_MHz": 0.137}, "H4": {"Vzz_1e21_V_per_m2": 2.59, "asymmetry": 0.05, "isotope": "2H", "quadrupole_coupling_size_MHz": 0.179, "highest_NQR_line_MHz": 0.137}, "H5": {"Vzz_1e21_V_per_m2": 2.7, "asymmetry": 0.07, "isotope": "2H", "quadrupole_coupling_size_MHz": 0.186, "highest_NQR_line_MHz": 0.143}, "H6": {"Vzz_1e21_V_per_m2": 2.66, "asymmetry": 0.03, "isotope": "2H", "quadrupole_coupling_size_MHz": 0.184, "highest_NQR_line_MHz": 0.139}, "H7": {"Vzz_1e21_V_per_m2": 2.67, "asymmetry": 0.06, "isotope": "2H", "quadrupole_coupling_size_MHz": 0.184, "highest_NQR_line_MHz": 0.141}, "H8": {"Vzz_1e21_V_per_m2": 2.26, "asymmetry": 0.01, "isotope": "2H", "quadrupole_coupling_size_MHz": 0.156, "highest_NQR_line_MHz": 0.118}, "H9": {"Vzz_1e21_V_per_m2": 2.65, "asymmetry": 0.09, "isotope": "2H", "quadrupole_coupling_size_MHz": 0.183, "highest_NQR_line_MHz": 0.142}, "Sn": {"Vzz_1e21_V_per_m2": -2.34, "asymmetry": 0.51}, "C1": {"Vzz_1e21_V_per_m2": 3.8, "asymmetry": 0.38}, "C2": {"Vzz_1e21_V_per_m2": 3.76, "asymmetry": 0.32}, "C3": {"Vzz_1e21_V_per_m2": 3.69, "asymmetry": 0.65}, "C4": {"Vzz_1e21_V_per_m2": 3.09, "asymmetry": 0.39}, "O1": {"Vzz_1e21_V_per_m2": -14.0, "asymmetry": 0.16, "isotope": "17O", "quadrupole_coupling_size_MHz": 8.67, "highest_NQR_line_MHz": 2.59}, "O2": {"Vzz_1e21_V_per_m2": 10.3, "asymmetry": 0.2, "isotope": "17O", "quadrupole_coupling_size_MHz": 6.35, "highest_NQR_line_MHz": 1.89}, "Cl1": {"Vzz_1e21_V_per_m2": -3.66, "asymmetry": 0.33, "Vzz_axis": "at 75° to the line to its nearest atom, an H", "isotope": "35Cl", "quadrupole_coupling_size_MHz": 7.24, "highest_NQR_line_MHz": 3.68}, "Cl2": {"Vzz_1e21_V_per_m2": 19.2, "asymmetry": 0.02, "Vzz_axis": "towards a neighbouring Sn", "isotope": "35Cl", "quadrupole_coupling_size_MHz": 37.9, "highest_NQR_line_MHz": 18.9}, "Cl3": {"Vzz_1e21_V_per_m2": 18.4, "asymmetry": 0.11, "Vzz_axis": "towards a neighbouring Sn", "isotope": "35Cl", "quadrupole_coupling_size_MHz": 36.4, "highest_NQR_line_MHz": 18.2}}}, "ground_state": {"method": "r²SCAN+rVV10", "program": "dft", "energy_above_hull_meV_per_atom": 160, "magnetic_order": "none"}, "notes_on_the_results": {"notes": ["By Löwdin's projections, Cl1's p orbital along the axis of Vzz holds 1.96 electrons, and the two across it 1.86 each on average; Cl2's p orbital along the axis of Vzz holds 1.61 electrons, and the two across it 1.94 each on average; Cl3's p orbital along the axis of Vzz holds 1.61 electrons, and the two across it 1.94 each on average. These counts move charge from anions to cations, so they compare only between sites with like neighbours, and to about 0.03 electron. In our tests such counts followed large changes of a gradient, but not always those of about 10%."]}, "run_times": {"this_property": ["r²SCAN+rVV10 single point with electric field gradients (74 atoms, 48 k-points): 28 s on 16 vCPUs (AMD EPYC).", "r²SCAN+rVV10 single point (74 atoms, 48 k-points): 53 s on 16 vCPUs (Intel Xeon).", "Together these used 22 vCPU-minutes."]}}